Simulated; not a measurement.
{"formula": "CrMn5Co6", "space_group": "Immm", "property": "magnetocrystalline anisotropy and orbital moments", "method": {"name": "r²SCAN with spin–orbit coupling, in the projected form, by second variation, summed by tetrahedra, without the spins' canting", "program": "dft", "known_error": "On 20 ferromagnetic metals in our tests, given their measured structures and orders, it had the measured easy direction for 16 and the anisotropy constant within a factor of two for 10, but another order can reverse its sign. r²SCAN has no unique form for spins that can tilt. On 60 random magnets with small cells, in the DFT code but with smearing, older PAW data and coarser k-meshes, the spin–orbit part in its multicollinear form, which we trust less, differed from the projected form's by a median of 21%, and had the other sign for 6."}, "notes": ["These values belong to the calculated collinear order, which may well not be the real one, and another order would have others.", "In the calculated order, spins are opposed in all of the Co2–Cr pairs at 2.44 Å and in all of the Co1–Cr pairs at 2.46 Å. An element's sites are numbered as they come in the structure. The real crystal's pattern can be another.", "The anisotropy field is 2K/M, the magnetic hardness is √(K/μ₀M²), and the bound on the energy product is for a coercivity as large as that field.", "The anisotropy is for 0 K, and includes the dipolar energy. We haven't tested the orbital moments against measurements.", "The remaining notes are on the crystal's structure and ground state.", "r²SCAN puts the magnetic metals Cr, Fe and Co too low in energy beside many of their compounds, so one that has been made can seem unstable, most of all where that element is among its competing phases.", "r²SCAN can give a metal moments that are too large, or that the real one lacks, and can choose the wrong order.", "r²SCAN's large moments on Mn made several metals' volumes over 5% too large in our tests."], "caution": "Some of these results are doubtful; see the notes after them.", "structure": {"cell": {"a": 4.056, "b": 5.743, "c": 12.13}, "sites": [["Cr", "2a", 0, 0, 0], ["Mn", "2d", 0.5, 0, 0.5], ["Mn", "4i", 0, 0, 0.3336], ["Mn", "4j", 0.5, 0, 0.1695], ["Co", "4h", 0, 0.2564, 0.5], ["Co", "8l", 0, 0.2458, 0.1638]], "relaxed_in": "r²SCAN", "starting_structure": "a calculated one from the Alexandria database"}, "values": {"anisotropy_constant_MJ_per_m3": 0.069, "anisotropy_energy_meV_per_magnetic_atom": 0.0051, "easy_axis": "a", "hard_axis": "b", "direction_is_clear_of_the_k_point_error": true, "anisotropy_field_T": 0.093, "magnetic_hardness_parameter": 0.16, "bound_on_the_energy_product_kJ_per_m3": 132, "spin_magnetisation_T": 1.86, "orbital_moments_μB": {"spins along a": {"Cr": -0.009, "Mn1": 0.013, "Mn2": 0.014, "Mn3": 0.011, "Co1": 0.05, "Co2": 0.046}, "spins along c": {"Cr": -0.013, "Mn1": 0.014, "Mn2": 0.012, "Mn3": 0.012, "Co1": 0.054, "Co2": 0.044}}}, "ground_state": {"method": "r²SCAN", "program": "dft", "energy_above_hull_meV_per_atom": 78, "magnetic_order": "ferrimagnetic"}, "notes_on_the_results": {"notes": ["Spin–orbit coupling is added to the collinear state by second variation. In r²SCAN the spin moments within atomic spheres are Cr −1.94, Mn1 3.25, Mn2 3.30, Mn3 3.21, Co1 1.59, Co2 1.48 μB. The magnetic atoms are taken to be those of Cr, Mn1, Mn2, Mn3, Co1 and Co2.", "The easiest direction is a. Spins along c cost 0.0051 meV per magnetic atom more, and along b, the hardest, 0.0088. The barrier between the first two is K = 0.069 MJ/m³, to within about 0.008 from the k-points and how they are summed.", "In meV per magnetic atom, the energy along c less that along a is made of +0.0024 from spin–orbit coupling in second variation with smearing, −0.0004 from removing the smearing and +0.0031 from the dipolar fields between the atoms (without a sample's shape). Half the change in each element's spin–orbit energy is Cr +0.0007, Mn +0.0061, Co −0.0048. That splits what two elements cause together equally between them, and would add up to the first part if second order were exact.", "Orbital moments are means over a site's atoms, projected on orthogonalised (Löwdin) atomic orbitals, in second variation, and positive where parallel to the atom's spin.", "The elements' parts nearly cancel, so second variation may be far off a self-consistent result.", "The dipolar part is summed over the spin density of the run without spin–orbit coupling. It leaves out each atom's field on itself, taking an atom to be all the points that lie nearest to it.", "In its projected form, r²SCAN sees the spin density only along the direction that is being tested, so a tilt of the spins away from that direction has no exchange field. Symmetry lets the spins cant when they lie along some of these directions. The projected form leaves out the energy of that canting, which can exceed the whole anisotropy, and reverse its sign.", "The finest k-mesh has 1,944 points. The directions' energies are summed on it by tetrahedra, which have no smearing but converge more slowly with the k-mesh. The density, the spin and orbital moments and the elements' shares have a Gaussian smearing of 0.1 eV. The PAW data and the cutoff, of 561 eV, are the defaults of the DFT code."]}, "run_times": {"this_property": ["r²SCAN single point (12 atoms, 243 k-points, spin-polarised): 74 s on 4 vCPUs (Intel Xeon).", "NumPy and SciPy, dipolar sum over the spin density: 11 s on 4 vCPUs (Intel Xeon).", "r²SCAN single point with force-theorem magnetic anisotropy, continued from the converged state (12 atoms, 243 k-points, 1,944-point k-mesh for the non-self-consistent bands, spin-polarised): 13 min on 4 vCPUs (Intel Xeon).", "Together these used 57 vCPU-minutes."]}}